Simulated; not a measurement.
{"formula": "PtSnF6", "space_group": "C2/m", "property": "band gap", "method": {"name": "HSE06, without phonons or spin–orbit coupling, but for the values that name the coupling", "program": "dft", "known_error": "We have no test on such crystals, and in our tests on nine compounds of Pd, Pt or Ir without moments, none an oxide, fluoride or chloride, HSE06 missed the measured gap by 0.3 eV on average, either way."}, "notes": ["If this gap lies between the filled and the empty d levels of Pt, excitations within that shell can absorb light far below it.", "HSE06's band edges were sought on its k-mesh, at points where the ground state's bands lie at or near their edges, and where its own levels pointed to a narrower gap. So a place that symmetry doesn't fix is usually taken from those bands, and is only rough.", "The change that spin–orbit coupling makes to the gap is from HSE06 made self-consistent with it.", "Coordinates of k are in the reciprocal axes of the conventional cell."], "caution": "The crystal's structure or ground state is in some doubt; see the notes after the results.", "values": {"band_gap_eV": 3.46, "gap_type": "indirect", "valence_top_at": "zone-boundary point k = (0, 0, 0.5)", "conduction_bottom_at": "near k = (0, 0.49, 0.5)", "least_direct_gap_eV": 3.5, "least_direct_gap_at": "near k = (0.01, 0.46, −0.5)", "band_gap_with_spin_orbit_eV": 3.3, "gap_type_with_spin_orbit": "indirect, but nearly direct", "least_direct_gap_with_spin_orbit_eV": 3.32}, "structure": {"cell": {"a": 8.936, "b": 5.595, "c": 4.811, "beta": 109.67}, "sites": [["Pt", "2a", 0, 0, 0], ["Sn", "2d", 0, 0.5, 0.5], ["F", "4i", 0.3107, 0, 0.595], ["F", "8j", 0.0948, 0.2462, 0.8111]], "relaxed_in": "r²SCAN+rVV10", "starting_structure": "a calculated one from the Alexandria database"}, "ground_state": {"method": "r²SCAN+rVV10", "program": "dft", "energy_above_hull_meV_per_atom": 91, "band_gap_eV": 1.97, "band_gap_with_spin_orbit_eV": 1.76, "magnetic_order": "none"}, "notes_on_the_results": {"notes": ["The remaining notes are on the crystal's structure and ground state.", "The crystal's relaxation moved far from the starting structure.", "The crystal's relaxation began in space group P-1 with 8 atoms in the primitive cell, and ended within 0.03 Å of the higher symmetry of space group C2/m."]}, "run_times": {"this_property": ["HSE06 single point with band energies, 2 runs (8 atoms): 12 s (36 k-points, bands at 3 k-points) and 17 s (80 k-points, bands at 6 k-points) on 16 vCPUs (AMD EPYC).", "HSE06+SOC single point with band energies (8 atoms, 36 k-points, bands at 3 k-points): 52 s on 16 vCPUs (AMD EPYC).", "Together these used 22 vCPU-minutes."]}}